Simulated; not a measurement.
{"formula": "RbRhNpS3", "space_group": "P2_1/m", "property": "Bader charges", "method": {"name": "r²SCAN+rVV10, with Bader's analysis of the density", "program": "our DFT code", "known_error": "In our tests on over 100 crystals, our DFT code's and VASP's mean charges of an element differed by 0.01 e in the median, and by about 0.3 e at most, in perchlorates, where our DFT code's match a calculation with all the electrons."}, "notes": ["Sites are numbered by element in the order of the structure's list, and are given only where an element's atoms differ by 0.05 e or more.", "A Bader charge is not an oxidation state: in a salt it's usually smaller, and in an alloy it also counts how the atoms share the space.", "Our own script averages the atoms' charges, and gives any maximum of the density on a bond between two like atoms of a non-metal or metalloid to those atoms.", "Electrons between the atoms, as in an electride, count as an atom's unless the density has a maximum there.", "The values leave out spin–orbit coupling.", "The remaining notes are on the crystal's structure and ground state.", "A partly filled 5f shell has several states in r²SCAN, and a calculation can end in one that is up to 0.1 eV per atom above the lowest, with another gap and another ranking of the magnetic orders.", "The ground state's moments on neptunium are the spins alone, without the orbital moments that spin–orbit coupling brings. The real moments on neptunium, and their order, may be quite different, or they may vanish.", "r²SCAN puts the filled 5f levels of neptunium too high and the empty ones too low, which can close a gap.", "r²SCAN+rVV10 can give a metal moments that are too large, or that the real one lacks, and can choose the wrong order."], "structure": {"cell": {"a": 8.873, "b": 4.013, "c": 9.242, "beta": 107.8}, "sites": [["Rb", "2e", 0.2, 0.25, 0.2413], ["Rh", "2e", 0.0814, 0.25, 0.5901], ["Np", "2e", 0.6783, 0.25, 0.155], ["S", "2e", 0.125, 0.25, 0.8609], ["S", "2e", 0.5395, 0.25, 0.8457], ["S", "2e", 0.8091, 0.25, 0.4586]], "relaxed_in": "r²SCAN+rVV10", "starting_structure": "a calculated one from the Alexandria database"}, "values": {"mean_charges_e": {"Rb": 0.82, "Rh": 0.2, "Np": 1.92, "S": -0.98}, "charges_of_unlike_sites_e": {"S1": -1.05, "S2": -1.21, "S3": -0.69}, "mean_basin_volumes_Å3": {"Rb": 27.0, "Rh": 17.8, "Np": 19.4, "S": 28.8}}, "ground_state": {"method": "r²SCAN+rVV10", "program": "our DFT code", "energy_above_hull_meV_per_atom": 93, "magnetic_order": "antiferromagnetic"}, "notes_on_the_results": {"notes": ["The basins leave out 4% of the cell, where the density is under 0.001 electrons per bohr³."]}, "run_times": {"this_property": ["Our DFT code, r²SCAN+rVV10 single point with Bader charges (24 atoms, 144 k-points, spin-polarised): 95 s on 16 vCPUs (AMD EPYC)."]}}